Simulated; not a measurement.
{"formula": "InAl(BO3)2", "space_group": "R-3", "property": "spin–orbit splittings at the band edges", "method": {"name": "r²SCAN with spin–orbit coupling", "program": "dft", "known_error": "In our tests on 11 semiconductors with no atom heavier than tellurium, r²SCAN's split-off energies were typically 5% under the measured ones (in Carrier and Wei, arXiv:cond-mat/0403409), while its gaps are usually too narrow, and its spin splittings have had only one test against measurement (Sakano et al., arXiv:1205.3005)."}, "notes": ["The bands, and so the gap, were made self-consistent with spin–orbit coupling, with no atom moved.", "The crystal has an inversion, which with time reversal keeps every level twofold, so no band's spins are split.", "Coordinates of k are in the reciprocal axes of the conventional cell.", "The remaining notes are on the crystal's structure and ground state.", "The gap in r²SCAN is typically 20 to 30% too narrow, by our tests."], "structure": {"cell": {"a": 4.647, "c": 14.637}, "sites": [["In", "3a", 0, 0, 0], ["Al", "3b", 0, 0, 0.5], ["B", "6c", 0, 0, 0.2421], ["O", "18f", 0.0233, 0.387, 0.9103]], "relaxed_in": "r²SCAN", "starting_structure": "a calculated one, made by putting other elements into a structure from the Materials Project or the Crystallography Open Database and relaxing it with the learned potential PET-OMat"}, "values": {"r²SCAN_gap_without_the_coupling_eV": 4.83, "r²SCAN_gap_with_the_coupling_eV": 4.84, "valence_top_at": "zone-boundary point k = (0.5, 0, 0.5)", "conduction_bottom_at": "Γ", "valence_spin_splitting_meV": 0, "valence_spin_splitting_coefficient_α_eV_Å": 0, "conduction_spin_splitting_meV": 0, "conduction_spin_splitting_coefficient_α_eV_Å": 0}, "ground_state": {"method": "r²SCAN", "program": "dft", "energy_above_hull_meV_per_atom": 0, "magnetic_order": "none"}, "notes_on_the_results": {"notes": ["Without the coupling, neither edge is a threefold level that lies clear of the other bands, so no split-off energy is given."]}, "run_times": {"this_property": ["r²SCAN+SOC single point with band energies (10 atoms, 100 k-points, with a search for the band edges over many further k-points): 6 s on 16 vCPUs (AMD EPYC)."]}}